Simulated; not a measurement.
{"formula": "RuSbS", "space_group": "P2_1/c", "property": "point defect", "of": {"defect": "interstitial H"}, "method": {"name": "r²SCAN supercell at one k-point, searched from several starting structures in PBEsol, corrected for its size, and set against HSE06's band edges", "program": "VASP 6.6.1, with our DFT code for the band edges and the permittivity, and pydefect 0.10.1 for the correction"}, "notes": ["Charges from +1 to −1 were calculated, in a supercell of 72 atoms whose images lie 11.7 Å apart. There, at one mean-value k-point, away from Γ, VASP relaxed 14 defect structures with PBEsol, and then, with r²SCAN, the best at each charge that the defect held. A relaxation stops, often at its first step in the second functional, once it is predicted to gain under 4 meV more in the first or 8 meV in the second, and that gain is counted. One that runs out of steps may have up to 50 meV left. The size correction (after Kumagai and Oba) uses a static permittivity of 26 to 28 by axis.", "This method has missed carriers that trap themselves on low-spin Co in its oxides, so it may miss one on Ru here, and a level near a band edge may in truth be deeper.", "H₂ is taken as no richer than at 1000 K and 1 bar, and all else is at 0 K. Steam and hydrogen's other gaseous compounds are counted only as solids at 0 K, so in a crystal that hydrogen reduces easily the true formation energy is higher."], "caution": "Some of these results are doubtful; see the notes after them.", "values": {"host_band_gap_eV": 1.54, "stable_charges": [1, 0, -1], "transition_levels": [{"charges": "+1/0", "above_valence_band_eV": 1.23, "below_conduction_band_eV": 0.31}, {"charges": "0/-1", "above_valence_band_eV": 1.3, "below_conduction_band_eV": 0.24}], "formation_energy_with_fermi_level_at_valence_band_top_eV": {"+1": 0.74, "0": 1.97, "-1": 3.27}, "formation_energy_with_fermi_level_in_mid_gap_eV": 1.51, "growth_for_these_energies": {"favours_the_defect": "most", "chemical_potentials_from_elements_at_0_K_eV": {"H": -0.71}, "in_equilibrium_with": ["H₂ gas at 1000 K and 1 bar"]}, "unpaired_electrons": {"+1": 0, "0": 1, "-1": 0}, "capture_of_a_carrier": {"charge_before": 0, "captures": "hole", "zero_phonon_line_eV": 1.23, "relaxation_energy_eV": 0.24, "mean_phonon_energy_meV": 46, "huang_rhys_factor": 5.2, "classical_barrier_to_nonradiative_capture_eV": 1.04, "emission_peak_if_radiative_eV": 0.99, "emission_width_at_300_K_eV": 0.29}}, "structure": {"cell": {"a": 6.221, "b": 6.158, "c": 6.232, "beta": 111.59}, "sites": [["Ru", "4e", 0.204, 0.0124, 0.1974], ["Sb", "4e", 0.3506, 0.6287, 0.1291], ["S", "4e", 0.1471, 0.1321, 0.8204]], "relaxed_in": "r²SCAN", "starting_structure": "a calculated one from the Materials Project"}, "ground_state": {"method": "r²SCAN", "program": "our DFT code", "energy_above_hull_meV_per_atom": 0, "magnetic_order": "none"}, "repeats": [{"of": "the study of a defect", "report": ["With r²SCAN, our DFT code recomputed the charge states that are stable or nearly so, on VASP's structures, with its own PAW files and elemental energies. The conditions of growth, the permittivity and HSE06's shift of the band edges weren't recomputed. Our DFT code's orbitals weren't examined, so VASP's runs decide which states count, and which of them move with a band edge. VASP's values are in brackets. Counting from the valence-band top, it has (+1/0) at 1.23 eV (1.23 eV); (0/−1) at 1.29 eV (1.30 eV). The defect's formation energy in mid-gap is 1.49 eV (1.51 eV), and its cost as H⁺ at the valence-band top is 0.72 eV (0.74 eV), and its emission peaks at 0.99 eV (0.99 eV). The band is 0.29 eV wide (0.29 eV) at 300 K, but that keeps the phonons' energy from VASP's forces. The light is that of the transition that was picked from VASP's levels, and its relaxation is 0.24 eV (0.24 eV)."], "run_times": {"this_calculation": ["Our DFT code, r²SCAN single point, 5 runs (1 k-point): from 46 s (73 atoms, charged cell) to 93 s (73 atoms, spin-polarised) on 4 vCPUs (Intel Xeon), summing to 4.9 min.", "pydefect, finite-size charge corrections, 3 runs: 2 s each on 4 vCPUs (AMD EPYC), summing to 6 s.", "Our DFT code, r²SCAN single point with band energies (12 atoms, 96 k-points, bands at 26 k-points): 31 s on 4 vCPUs (Intel Xeon).", "Together these used 22 vCPU-minutes."]}}], "notes_on_the_results": {"notes": ["Aligned by the mean electrostatic potential, HSE06's valence-band top lies 0.35 eV below r²SCAN's, and its conduction-band bottom 0.14 eV above r²SCAN's, whose gap is 1.05 eV with the supercell's settings. These values leave out spin–orbit coupling, which hardly changes the ground state's gap. Unless it is said below, a deep level stays put while those edges move, so its depth changes by that edge's shift.", "At a charge of +1, it has 1 Ru at 1.61 Å. At a charge of 0, with one unpaired electron and 58% of the atoms' spin on two Ru, it has 1 Ru at 1.60 Å. At a charge of −1, it has 1 Ru at 1.59 Å.", "At a charge of 0 the defect can capture a hole from the valence-band top, which frees 1.23 eV. The atoms then move, by 1.7 amu^½ Å in mass-weighted distance, and give 0.24 eV to phonons, so the emission peaks at 0.99 eV. Of that relaxation, 0.02 eV is the correction for the cell's size, mostly for the ions' polarisation beyond it. The motion and its forces are only those within the cell. By the forces that set off that motion, the phonons' mean energy is 46 meV, and so the Huang–Rhys factor is 5.2. That makes the band 0.24 eV wide at half its height in the cold, and 0.29 eV at 300 K. The two states' parabolas cross 1.0 eV up, which is the classical barrier to capture without light. Any error in HSE06's gap passes into these energies. Stiff modes rule the phonons' mean energy, so the Huang–Rhys factor is a lower bound. In our tests in GaN, this method's emission peaks were 0.15 to 0.9 eV too low.", "The charge 0 is stable by only 0.03 eV, which is within this method's error, so it may not be stable at all. Only its likeliest places were calculated, so a lower one may have been missed. Only the nearest neighbours are listed, so longer bonds may be left out.", "The remaining notes are on the crystal's structure and ground state.", "Without spin–orbit coupling, a narrow gap in r²SCAN of a compound of Sb, Te, Hg or Tl can be too wide as well as too narrow."], "on_the_method": {"known_error": "This sort of defect wasn't checked systematically, but donors' levels deeper than 0.1 eV were 0.4 eV from measured ones on average, and anion vacancies' 0.6 eV; formation energies were 0.5 eV off for Schottky and Frenkel pairs, nearly all in halides, and a like calculation of neutral oxygen vacancies was 0.8 eV off."}}, "run_times": {"this_property": ["Our DFT code, r²SCAN single point (12 atoms, 40 k-points): 8 s on 4 vCPUs (Intel Xeon).", "Our DFT code, HSE06 single point with band energies (12 atoms, 72 k-points, bands at 6 k-points): 2.6 min on 16 vCPUs (Intel Xeon).", "Our DFT code, r²SCAN single point with band energies (12 atoms, 96 k-points, bands at 4 k-points): 9 s on 4 vCPUs (Intel Xeon).", "Our DFT code, r²SCAN DFPT Γ-point phonons, permittivity and Born charges with their ground state (12 atoms, 5×5×5 k-mesh, further k-points of its own for the field's response): 84 s on 16 vCPUs (AMD EPYC).", "pydefect, finite-size charge corrections, 16 runs: 2 to 3 s each on 4 vCPUs, summing to 37 s.", "Its runs, timed or not, include those on the perfect crystal, and any on an element, but not those behind its hull of competing phases."]}}